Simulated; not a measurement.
{"material": "amorphous As₅₀Ge₂₀Te₃₀", "nominal_atomic_percent": {"As": 50.0, "Ge": 20.0, "Te": 30.0}, "how_its_cells_were_made": "A learned potential (a NEP) cooled 6 melts of about 100 atoms (starting temperature 1200 K) at 0.7 K/ps, under 0.3 GPa, and another, PET-MAD, annealed them. VASP, in r²SCAN+rVV10 without spin, then relaxed each glass's atoms and volume at 0 K. The melts were cooled under a load, which was chosen to bring six trial glasses near their measured densities. So fast a quench leaves more disorder than a real glass has, and the composition may really crystallise or unmix.", "cell": "Number 6 of 6. One cell's values scatter about the glass's.", "atoms_in_the_cell": {"As": 50, "Ge": 20, "Te": 30}, "structure": {"method": "A learned potential's quench, last relaxed in r²SCAN+rVV10 by our DFT code.", "cubic_cell_side_angstrom": 14.225, "positions_angstrom": {"As": [[5.57, 1.64, 5.41], [5.24, 10.39, 2.45], [8.14, 2.83, 10.33], [6.7, 1.15, 1.5], [13.31, 4.07, 12.79], [13.37, 0.5, 7.42], [6.05, 2.76, 8.99], [3.7, 3.04, 6.23], [1.59, 5.9, 4.11], [0.85, 1.49, 3.92], [4.93, 8.19, 14.2], [7.74, 5.56, 12.39], [6.06, 2.69, 13.81], [11.53, 8.64, 10.87], [11.64, 9.15, 2.31], [6.93, 4.88, 0.44], [14.1, 3.52, 10.49], [5.49, 11.99, 4.39], [12.89, 6.77, 9.87], [0.99, 1.37, 10.97], [2.01, 6.59, 12.27], [1.35, 9.54, 0.01], [7.39, 2.57, 6.88], [4.65, 5.7, 13.94], [12.18, 11.89, 0.05], [13.85, 10.47, 8.61], [7.87, 1.68, 12.48], [2.06, 9.26, 5.94], [8.45, 12.88, 13.3], [7.28, 7.96, 0.75], [13.83, 6.39, 12.11], [1.25, 13.27, 13.46], [5.44, 5.86, 11.55], [1.56, 7.02, 7.05], [7.35, 12.46, 8.03], [4.1, 6.51, 4.08], [11.25, 11.71, 2.36], [3.71, 6.48, 8.2], [2.49, 1.67, 8.9], [4.32, 8.77, 5.15], [5.65, 8.38, 11.79], [8.02, 8.03, 12.62], [9.57, 1.02, 9.41], [10.92, 4.65, 12.22], [2.34, 8.38, 10.6], [11.57, 9.78, 7.83], [13.03, 10.62, 10.92], [13.61, 3.0, 7.32], [2.08, 11.71, 0.93], [6.24, 2.87, 3.28]], "Ge": [[2.32, 3.49, 4.23], [0.51, 8.15, 8.95], [4.94, 8.47, 7.48], [13.32, 9.6, 3.98], [1.06, 10.07, 11.83], [13.14, 9.67, 0.44], [7.37, 8.52, 7.7], [13.17, 2.53, 4.98], [12.85, 4.26, 1.52], [11.55, 2.04, 10.57], [4.53, 14.16, 1.37], [7.02, 5.01, 6.58], [12.24, 7.97, 13.13], [4.56, 11.85, 0.58], [11.2, 0.65, 2.13], [4.59, 5.33, 6.22], [8.53, 11.63, 6.09], [9.92, 2.72, 13.46], [10.02, 3.72, 5.14], [4.97, 12.65, 7.22]], "Te": [[3.84, 10.58, 8.56], [1.07, 5.56, 1.53], [9.75, 2.98, 1.8], [2.44, 4.42, 10.84], [3.96, 3.54, 2.22], [11.15, 0.89, 4.81], [13.46, 12.17, 3.74], [7.74, 10.39, 1.76], [6.1, 11.82, 12.59], [13.2, 14.17, 9.97], [10.63, 6.34, 0.13], [10.03, 10.68, 13.38], [8.34, 9.1, 5.33], [1.49, 8.9, 3.38], [2.43, 12.22, 11.34], [11.7, 0.91, 13.07], [8.31, 5.87, 4.53], [9.45, 13.03, 10.84], [12.54, 8.14, 6.0], [2.84, 1.07, 13.96], [8.06, 6.22, 8.71], [11.03, 12.11, 6.78], [11.17, 3.94, 7.72], [3.58, 13.66, 3.79], [13.78, 1.55, 1.61], [7.83, 13.24, 4.1], [12.37, 4.91, 4.15], [1.65, 14.06, 7.25], [4.76, 0.45, 9.55], [8.0, 10.35, 9.43]]}}, "density": {"method": "The volume that VASP's r²SCAN+rVV10 gave after the learned potential's quench.", "known_error": "It was about 4% under the measured density in 32 chalcogenide glasses and films.", "g_per_cm3": 5.21}, "thermal_conductivity": {"method": "Calculated by the harmonic theory of Allen and Feldman, in r²SCAN+rVV10 without spin, by our plane-wave PAW DFT code. That relaxed the cell's atoms again at its volume, to 0.003 eV/Å, and found its force constants by perturbation theory, at 300 eV and Γ. They were interpolated to 4×4×4 wavevectors, with the long-ranged forces of the Born charges. A mode's diffusivity sums its couplings to the others by the heat flux, and we gave that sum's delta function a Gaussian's standard deviation of 0.41 meV, which is four spacings of the lower half of the modes. The modes have Bose–Einstein statistics, and the structure is frozen at every temperature. Anharmonicity, the long free paths of sound waves, any electrons' heat and a film's interfaces are left out.", "known_error": "It usually reads low, and it failed its check on changes. For about 35 chalcogenide glasses and films at room temperature, it gave a median of about 0.75 of the measured value, and 0.6 to 1.15 for eight in ten. Most bulk selenides read about 0.7, as did Ge₂Sb₂Te₅, the best-measured film, while one laboratory's films and two Te-rich glasses mostly read high. It followed the changes among bulk Ge–Ga–Se glasses, but among like tellurides it did worse than assuming none. Other temperatures are unchecked, and many such glasses soften or crystallise below 600 K.", "at_300_k_w_per_m_k": 0.144, "along_x_y_and_z_at_300_k_w_per_m_k": [0.139, 0.142, 0.152], "by_temperature_w_per_m_k": {"100 K": 0.132, "150 K": 0.139, "200 K": 0.142, "250 K": 0.143, "300 K": 0.144, "400 K": 0.145, "500 K": 0.145, "600 K": 0.146}}, "dielectric_response": {"method": "Perturbation theory in r²SCAN+rVV10 by our DFT code, on one shifted k-point, with the ions' part from the harmonic modes at Γ. One soft mode can dominate that part in a cell.", "known_error": "These weren't checked against measurements, and defect levels in a quenched cell's gap can inflate them. In 99 chalcogenide cells the electronic constant was a median 6% above that of a method in VASP, and the static one 9%. In this cell, the program warned that the k-points may be too few for this response.", "electronic_dielectric_constant": 14.9, "static_dielectric_constant": 20.9, "mean_born_charges_e": {"As": 0.13, "Ge": 1.57, "Te": -1.27}}, "run_times": ["r²SCAN+rVV10 relaxation, perturbation theory with a field and Allen–Feldman sums in our DFT code (100 atoms): 1,063 s on 16 vCPUs (AMD EPYC)."]}